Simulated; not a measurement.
{"material": "amorphous C₅₉Si₂₃N₁₈ at 2.581 g/cm³", "nominal_atomic_percent": {"C": 59.0, "N": 18.0, "Si": 23.0}, "how_its_cells_were_made": "Learned potentials (NEPs) cooled 6 melts of about 100 atoms (starting temperature 4000 to 4300 K) at 8.8 to 38 K/ps, at the stated density. Of several coolings of each, the amorphous one of lowest energy was annealed by the learned potential PET-MAD. The amorphous ones were 4 from NEP89. VASP, in r²SCAN+rVV10 without spin, then relaxed each glass's atoms at 0 K. Springs hindered gas molecules from forming while it was hot. The density is an input. So fast a quench leaves far more dangling bonds than a real film has, and the composition may really crystallise or unmix.", "cells": 4, "density": {"method": "It's an input.", "g_per_cm3": 2.58}, "pressure": {"method": "The static pressure at that density, in r²SCAN+rVV10 by our DFT code.", "known_error": "It was within 1.5 GPa of VASP's in 19 films. It depends on the quench, and isn't a prediction of a deposited film's stress.", "gpa": -2.4}, "thermal_conductivity": {"method": "Calculated by the harmonic theory of Allen and Feldman, in r²SCAN+rVV10 without spin, by our plane-wave PAW DFT code. That relaxed each cell's atoms again at its volume, to 0.003 eV/Å, and found its force constants by perturbation theory, at 500 eV and the k-point (¼, ¼, ¼). They were interpolated to 4×4×4 wavevectors. The long-ranged forces of the Born charges are left out in every cell, where the filled and empty levels at that k-point, which may be a defect's, lie within 0.5 eV, and the levels there are smeared by 0.05 eV. A mode's diffusivity sums its couplings to the others by the heat flux, and we gave that sum's delta function a Gaussian's standard deviation of 2.2 meV, which is four spacings of the lower half of the modes. The modes have Bose–Einstein statistics, and the structure is frozen at every temperature. Anharmonicity, the long free paths of sound waves, any electrons' heat and a film's interfaces are left out.", "known_error": "It failed its check, and can read far too low. For 17 films of silicon nitride, silicon and carbon at room temperature, it gave a median 0.7 of the measured value, and 0.4 to 1.0 for eight in ten. It told them apart no better than one constant does. Hydrogenated silicon came out at a third of the measured value, and a bulk diamond-like carbon at under a tenth. Three carbon films read 0.8 to 1.5 at room temperature, and 0.4 to 0.9 at 100 K.", "numerical_tests": "In tests on ten networks' cells, more k-points moved the value at 300 K by 1% or less, and the Born charges' forces by up to 3%. Twice the atoms raised silicon's by 11%. VASP's force constants, with our own sum, agreed within about 1% in one cell.", "cautions": ["Some of these results are doubtful; see the notes after them."], "at_300_k_w_per_m_k": 1.36, "its_standard_error_over_the_cells": 0.03, "by_cell_at_300_k_w_per_m_k": {"1": 1.31, "2": 1.33, "3": 1.36, "4": 1.43}, "thermal_diffusivity_at_300_k_mm2_per_s": 0.713, "by_temperature_w_per_m_k": {"100 K": 0.45, "150 K": 0.759, "200 K": 1.01, "250 K": 1.21, "300 K": 1.36, "400 K": 1.56, "500 K": 1.69, "600 K": 1.77}, "notes_on_the_results": {"cautions": ["In every cell, halving or doubling the Gaussian changes the value at 100 K by 14 to 19%."]}}, "minimum_thermal_conductivity": {"method": "Cahill and Pohl's formula, for comparison, with the speeds of sound from Voigt's averages of VASP's r²SCAN+rVV10 elastic constants. For those a learned potential proposed how the ions follow a strain.", "known_error": "For 17 films, the value at 300 K was a median 0.75 of the measured one, and 0.55 to 1.5 for eight in ten. It told them apart no better than one constant does.", "longitudinal_and_transverse_speeds_km_per_s": [10.8, 6.28], "at_300_k_w_per_m_k": 1.7, "at_high_temperature_w_per_m_k": 2.7}, "thermodynamics": {"method": "Our harmonic sums over the same r²SCAN+rVV10 modes of our DFT code, at constant volume.", "known_error": "They weren't checked against measurements. They leave out anharmonicity, expansion, the glass transition and the configurational entropy.", "heat_capacity_j_per_g_k": {"100 K": 0.149, "150 K": 0.306, "200 K": 0.464, "250 K": 0.61, "300 K": 0.739, "400 K": 0.945, "500 K": 1.09, "600 K": 1.2}, "vibrational_entropy_at_300_k_j_per_k_and_mole_of_atoms": 8.13, "zero_point_energy_mev_per_atom": 132.0}, "vibrations": {"method": "Our sums over the same harmonic r²SCAN+rVV10 modes and Allen–Feldman diffusivities of our DFT code, with the cells pooled. A participation ratio is 1 where all atoms share a mode's energy equally.", "known_error": "They weren't checked against measurements. In four cells of various glasses, VASP's wavenumbers agreed within about 5 cm⁻¹ (root mean square). So small a cell describes the lowest band poorly, and overstates a localised mode's participation ratio.", "columns": ["per cent of the modes", "their mean diffusivity in mm²/s", "per cent of the conductivity at 300 K", "their mean participation ratio at Γ"], "by_wavenumber_per_cm": {"0 to 100": [0.7, 3.368, 6.6, 0.11], "100 to 200": [4.4, 1.331, 16.5, 0.43], "200 to 300": [8.6, 0.954, 21.5, 0.43], "300 to 400": [10.9, 0.791, 20.2, 0.43], "400 to 500": [10.5, 0.645, 13.8, 0.45], "500 to 600": [9.1, 0.574, 8.9, 0.46], "600 to 700": [9.4, 0.435, 5.7, 0.42], "700 to 800": [8.8, 0.302, 3.0, 0.33], "800 to 900": [9.2, 0.258, 2.1, 0.23], "900 to 1000": [6.9, 0.222, 1.0, 0.18], "1000 to 1100": [4.5, 0.182, 0.4, 0.17], "1100 to 1200": [3.7, 0.155, 0.2, 0.17], "1200 to 1300": [3.4, 0.085, 0.1, 0.14], "1300 to 1400": [3.2, 0.082, 0.1, 0.13], "1400 to 1500": [3.6, 0.052, 0.0, 0.1], "1500 to 1600": [2.2, 0.035, 0.0, 0.07], "1600 to 1700": [0.5, 0.021, 0.0, 0.06], "1700 to 1800": [0.1, 0.0, 0.0, 0.02], "1800 to 1900": [0.2, 0.005, 0.0, 0.04], "1900 to 2000": [0.2, 0.0, 0.0, 0.02]}}, "notes_on_the_results": {"remarks": ["2 of the 6 melts ended with crystallites or stacked layers, and are left out."]}, "run_times": ["r²SCAN+rVV10 relaxation, perturbation theory and Allen–Feldman sums in our DFT code, 4 runs (100 atoms): 444 to 504 s each on 16 vCPUs (AMD EPYC)."]}